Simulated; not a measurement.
{"formula": "Au2SiS3", "space_group": "Cmc2_1", "property": "one free layer's structure and bands, and the energy to peel it off the crystal", "method": {"name": "r²SCAN+rVV10, with HSE06 for the gap that is marked so", "program": "dft", "known_error": "In our tests its exfoliation energies lay within the wide scatter of measurements for three crystals and 35% under the one measurement for a fourth, the gaps of 11 monolayers were on average a fifth narrower than tunnelling spectra give on a substrate (which itself narrows them), and the ionisation energies of three dichalcogenides were within 0.15 eV of the usual values on a substrate, so that with the narrow gaps their affinities came out 0.4 to 0.6 eV too large, while wide-gap BN's ionisation energy was 1.5 eV too small. Those tests were all without HSE06."}, "notes": ["X lies along the layer's a, and Y along its b.", "The layer's other figures leave out spin–orbit coupling.", "The layer was relaxed with about 14 Å of vacuum between its images, keeping its symmetry, and wasn't tested for distortions or unstable vibrations. Its cell is converged to about 0.3% by its stress, with any steps made between relaxations in fixed cells.", "The space group and the ground state are the bulk crystal's, as are the sizes of the errors in the later notes, though their warnings about the method hold for the layer too.", "The remaining notes are on the crystal's structure and ground state.", "The gap in r²SCAN+rVV10 is typically 20 to 30% too narrow, by our tests.", "With spin–orbit coupling a gap in r²SCAN+rVV10 is usually too narrow, so it needn't be nearer the real one than the gap without."], "caution": "Some of these results are doubtful; see the notes after them.", "values": {"exfoliation_energy_meV_per_Å2": 20.4, "exfoliation_energy_meV_per_atom": 78, "layer_band_gap_eV": 2.19, "layer_gap_is_direct": null, "layer_least_direct_gap_eV": 2.19, "layer_least_direct_gap_at": "a point 0.6 of the way from Γ to Y", "layer_band_gap_hse06_eV": 2.79, "layer_band_gap_with_spin_orbit_eV": 2.03, "layer_ionisation_energy_eV": 5.6, "layer_electron_affinity_eV": 3.41, "layer_magnetic_order": "none", "layer_thickness_between_outermost_nuclei_Å": 3.67, "layer_strain_when_freed_percent": {"least": -1.3, "greatest": -0.2}, "layer_spacing_in_the_crystal_Å": 5.82, "shortest_contact_between_layers_Å": 3.5}, "structure": {"free_layer": {"layer_group_in_its_standard_setting": "pb2_1m", "cell": {"a": 5.82, "b": 7.786, "gamma": 90.0}, "columns": ["element", "x", "y", "height_Å"], "atoms": [["Au", 0.083, 0.9947, -1.576], ["Au", 0.583, 0.0053, -1.576], ["Au", 0.083, 0.9947, 1.576], ["Au", 0.583, 0.0053, 1.576], ["Si", 0.4162, 0.6382, 0.0], ["Si", 0.9162, 0.3618, 0.0], ["S", 0.3402, 0.7681, -1.837], ["S", 0.8402, 0.2319, -1.837], ["S", 0.2872, 0.383, 0.0], ["S", 0.7872, 0.617, 0.0], ["S", 0.3402, 0.7681, 1.837], ["S", 0.8402, 0.2319, 1.837]], "relaxed_in": "r²SCAN+rVV10"}, "bulk_crystal": {"cell": {"a": 11.635, "b": 7.799, "c": 5.9}, "sites": [["Au", "8b", 0.1338, 0.0064, 0], ["Si", "4a", 0, 0.3621, 0.3359], ["S", "4a", 0, 0.3838, 0.7034], ["S", "8b", 0.1561, 0.2297, 0.2591]], "relaxed_in": "r²SCAN+rVV10", "starting_structure": "a calculated one from the Alexandria database"}}, "ground_state": {"method": "r²SCAN+rVV10", "program": "dft", "energy_above_hull_meV_per_atom": 67, "magnetic_order": "none"}, "notes_on_the_results": {"notes": ["The layer's gap comes out indirect, with its valence top at a point 0.4 of the way from Γ to Y and its conduction bottom at a point 0.6 of the way from Γ to Y, but by under 0.1 eV, too little for the method to settle.", "In HSE06, by the DFT code, at the same positions and without spin–orbit coupling, the layer's gap is 2.79 eV, direct or nearly so. The crystal's gap in HSE06 is 1.88 eV.", "In the DFT code's r²SCAN+rVV10, the layer's gap is 2.03 eV with spin–orbit coupling and 2.19 eV without.", "The shortest contact between the crystal's layers is Au–S, which may be partly a chemical bond, unlike those in the van der Waals crystals of our tests.", "The remaining notes are on the crystal's structure and ground state.", "Another structure of this formula, one built by analogy with a form of Ag₂SiS₃, in space group Pnnm, lies 7 meV per atom below the crystal."]}, "run_times": {"this_property": ["r²SCAN+rVV10 single point, 6 runs (12 atoms): from 15 s (60 k-points) to 30 s (12 k-points, cell with vacuum) on 4 vCPUs (AMD EPYC), summing to 2.0 min.", "r²SCAN+rVV10 relaxation in a fixed cell, 3 runs (12 atoms, 12 k-points, cell with vacuum, 5 steps): 11 to 12 s each on 16 vCPUs (AMD EPYC), summing to 35 s.", "r²SCAN+rVV10 relaxation in a fixed cell (12 atoms, 12 k-points, cell with vacuum, 5 steps): 29 s on 4 vCPUs (AMD EPYC).", "r²SCAN+rVV10 single point with band energies, 4 runs (12 atoms, 12 k-points, cell with vacuum): from 17 s (bands at 33 k-points) to 23 s (bands at 39 k-points) on 16 vCPUs (AMD EPYC), summing to 81 s.", "r²SCAN+rVV10 single point with band energies, 2 runs (12 atoms, 12 k-points, bands at 12 k-points, cell with vacuum): 29 to 39 s each on 4 vCPUs (AMD EPYC).", "HSE06 single point with band energies (12 atoms, 12 k-points, bands at 6 k-points, cell with vacuum): 48 s on 32 vCPUs (AMD EPYC).", "HSE06 single point with band energies (12 atoms, 75 k-points, bands at 1 k-point): 35 s on 16 vCPUs (AMD EPYC).", "r²SCAN+rVV10+SOC single point with band energies, 2 runs (12 atoms, 8 k-points, cell with vacuum): 32 s (with a search for the band edges over many further k-points) and 35 s (bands at 13 k-points) on 16 vCPUs (AMD EPYC).", "Together these used 98 vCPU-minutes."]}}